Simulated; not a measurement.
{"formula": "Mg4Zn2Al", "space_group": "R-3m", "property": "plasma frequency and Fermi velocity", "method": {"name": "r²SCAN", "program": "The DFT code and BoltzTraP2 26.3.1", "known_error": "In our tests on 28 metals, its plasma frequencies missed the measured ones by 13% in the median and were mostly too high, most of all in the magnets Fe and FeSn, at 1.7 and 2.6 times the measured."}, "notes": ["BoltzTraP2 interpolated the bands from 1175 irreducible k-points. The sums over the Fermi surface are at 300 K, without spin–orbit coupling. The plasma frequency is Drude's, unscreened. All electrons are taken to have one mean free path λ, which isn't calculated. Correlations that make electrons heavier are left out."], "values": {"plasma_frequency_eV": 6.65, "rms_fermi_velocity_1e5_m_per_s": 9.71, "resistivity_times_mean_free_path_1e-16_ohm_m2": 11.3, "lowest_plasma_frequency_eV": 6.28, "highest_plasma_frequency_eV": 6.83, "resistivity_times_mean_free_path_along_best_axis_1e-16_ohm_m2": 10.7, "resistivity_times_mean_free_path_along_worst_axis_1e-16_ohm_m2": 12.6}, "structure": {"cell": {"a": 4.607, "c": 22.238}, "sites": [["Mg", "6c", 0, 0, 0.1302], ["Mg", "6c", 0, 0, 0.384], ["Zn", "6c", 0, 0, 0.2543], ["Al", "3a", 0, 0, 0]], "relaxed_in": "r²SCAN", "starting_structure": "a calculated one from the Alexandria database"}, "ground_state": {"method": "r²SCAN", "program": "dft", "energy_above_hull_meV_per_atom": 94, "magnetic_order": "none"}, "notes_on_the_results": {"notes": ["The plasma frequency is 6.83 eV in the ab plane and 6.28 along c, with a root mean square of 6.65. On their own k-mesh, these sums have 0.35 states per eV and atom at the Fermi level.", "The resistivity times λ is 10.7 × 10⁻¹⁶ Ω m² in the ab plane and 12.6 along c, with a harmonic mean of 11.3."]}, "run_times": {"this_property": ["r²SCAN single point with band energies, 2 runs (7 atoms, 392 k-points): 12 s (bands at 58 k-points) and 17 s (bands at 168 k-points) on 4 vCPUs (AMD EPYC).", "r²SCAN single point with band energies, 5 runs (7 atoms, 392 k-points): from 7 s to 9 s (both of those: bands at 320 k-points) on 16 vCPUs (AMD EPYC), summing to 40 s.", "BoltzTraP2, band interpolation and Boltzmann transport, 4 runs (7 atoms, 6 bands): from 12 s (396 irreducible k-points) to 22 s (1,175 irreducible k-points) on 4 vCPUs (AMD EPYC), summing to 68 s.", "Together these used 17 vCPU-minutes."]}}